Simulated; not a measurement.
{"material": "amorphous SiO₂/largely crystalline HfO₂ with an oxide layer of 50% Eu and 50% Zr", "family": "dipole layers between amorphous silica and largely crystalline hafnia", "design": {"dopant": "Zr", "codopant": "Eu", "share": 50}, "added_cations_1e14_per_cm2": {"Eu": 3.63, "Zr": 3.63}, "method": "Learned potentials made this structure. NEP89 quenched the two films, and PET-MAD relaxed them, and then, with every mass set to 25 u, melted the middle of the stack at 5000 K, held it at 3200 K for 4.5 ps, cooled it to 1400 K in 9 ps and then to 100 K, and relaxed it. r²SCAN in VASP at 420 eV (PAW, Γ point, dipole correction) then relaxed it for up to 12 steps, towards 0.12 eV/Å. Atoms tagged 0 stayed where the potentials put them, and those tagged 2 moved as one body. A threshold shift is the vacuum step of a blank, which is the same stack with a layer of HfO₂, less this stack's. The learned potential is poor for open 4f shells, so it melted Y in place of Eu, and only the DFT relaxation tells the two apart. There Eu is trivalent, with its 4f electrons held in the core, so their levels are left out of the gap. Our DFT code has no PAW file of Eu, Gd or Yb with 4f in the core, so VASP calculated these cells. The undoped ones are our DFT code's.", "check_against_measurements": "This method missed its check: for six elements, differences between mean shifts were 0.32 V off, where 0.25 was allowed and predicting no change gives 0.44. That supports a large change's direction, and not its size. The other quantities are unchecked. No measured shift was compared for Eu. No measured shift was compared for Zr.", "limits": "There is no silicon channel, gate metal or fixed charge, and the layer was put at the interface by hand. The potentials have no explicit long-range electrostatics. PET-MAD's energies favour large dipoles more than r²SCAN's do, so it probably exaggerates differences between layers. The slab's free faces can set its gap. The melt's height is fixed by an assumed volume for each oxide, which the added thickness mostly repeats.", "note": "This is one small glass. Its step scatters from glass to glass by 0.6 to 1.2 V, depending on the layer, so only the mean of many is a prediction. A state's shares are of its weight inside VASP's PAW spheres, and another division would give other shares.", "zero_of_the_shifts": "The blank only adds HfO₂ to HfO₂, which should shift nothing, yet its vacuum step lies 0.26 ± 0.05 V from that of the stack with no layer, for an unknown cause. So the zero of these shifts is unsure by about that much, and those from the blank were mostly more negative than the measured ones.", "threshold_shift_of_all_cells_V": {"mean": -0.274, "standard_error": 0.07, "cells": 127, "mean_from_the_stack_with_no_layer": -0.013}, "r2SCAN": {"vacuum_step_hafnia_less_silica_eV": -0.588, "slab_gap_eV": 4.332, "highest_filled_state_shares": {"Si": 0.0, "O": 0.9, "Hf": 0.04, "Zr": 0.01, "Eu": 0.05}, "lowest_empty_state_shares": {"Si": 0.0, "O": 0.14, "Hf": 0.37, "Zr": 0.49, "Eu": 0.01}, "threshold_shift_V": -0.653, "largest_force_left_eV_per_angstrom": 0.055, "dopants": {"Eu": {"effective_coordination_number": 5.63, "oxygen_bond_angstrom": 2.318, "share_of_its_oxygens_on_Si": 0.48, "share_of_its_oxygens_on_Hf": 0.48}, "Zr": {"effective_coordination_number": 5.31, "oxygen_bond_angstrom": 2.096, "share_of_its_oxygens_on_Si": 0.21, "share_of_its_oxygens_on_Hf": 0.68}}, "Si_O_Si_bridges": 43, "oxygens_on_one_Si": 10, "O_O_bonds": 0}, "structure_from_the_learned_potentials": {"cell_angstrom": [10.5, 10.5, 29.0], "elements": "Si Si O O O O Si Si O Si Si Si O O Si O O O O O Si Si Si O Si Si O O Si Si O Si O O O O O Si Si O O O O O O O O O O O Si O Si O O O Si O O O Si O O O O O O O O Si Si O O O O O Hf Hf Hf O O O Hf O O O O O Hf O Hf O Hf O O O O Hf O O Hf O Hf Hf Hf O O Hf Hf O Hf O O O O O Hf O O O O O Hf Hf Hf O Hf O Hf O O O O O O Hf O O O O O Hf O Hf O Zr O Eu O O Zr O O Eu O O Eu O O O O O Eu Zr Zr O", "tags": "1110111010001000001010101001111100010000111001100100101001011110011001011121111112121222212121211222122211121122221211122121211222111122222211211111111111111111111111", "positions_angstrom": [[9.882, 3.074, 12.302], [8.299, 0.877, 9.092], [1.451, 8.1, 9.446], [2.651, 1.291, 7.106], [8.849, 0.44, 14.52], [9.697, 0.364, 9.769], [6.033, 2.206, 10.757], [8.625, 1.405, 5.996], [7.753, 5.913, 11.418], [2.862, 2.906, 7.036], [1.826, 6.92, 8.389], [10.411, 3.842, 5.947], [7.834, 8.145, 12.629], [6.499, 3.457, 7.27], [7.624, 4.631, 7.314], [4.256, 3.054, 6.115], [7.015, 5.874, 6.49], [8.949, 10.359, 5.574], [1.179, 9.71, 16.269], [7.37, 8.236, 5.448], [0.534, 0.544, 10.718], [3.783, 0.12, 7.143], [2.827, 4.503, 9.8], [3.461, 9.398, 6.112], [8.43, 7.44, 11.326], [7.291, 8.768, 8.654], [8.755, 1.414, 7.64], [0.228, 5.5, 15.944], [1.05, 8.076, 11.023], [7.758, 4.532, 10.457], [0.78, 9.605, 11.478], [2.47, 8.753, 15.674], [2.096, 7.242, 5.243], [6.136, 8.044, 7.764], [7.091, 1.838, 5.51], [3.34, 8.645, 17.068], [9.135, 4.276, 6.859], [0.604, 6.722, 5.73], [6.324, 7.329, 6.301], [3.176, 3.6, 8.495], [0.071, 1.692, 11.782], [1.962, 0.88, 9.995], [7.504, 1.896, 10.053], [7.843, 4.937, 8.878], [9.776, 2.42, 5.365], [7.757, 8.048, 10.005], [3.85, 10.044, 11.297], [1.421, 3.504, 6.53], [3.222, 7.095, 7.566], [9.104, 3.804, 11.055], [3.409, 7.758, 6.088], [8.639, 8.682, 7.695], [3.573, 6.193, 12.071], [4.869, 7.239, 5.579], [4.699, 1.654, 9.95], [10.0, 7.893, 5.465], [8.78, 8.806, 6.047], [6.31, 3.847, 10.775], [7.026, 10.352, 8.902], [10.088, 7.307, 11.326], [2.271, 3.575, 12.585], [3.455, 4.014, 17.94], [2.286, 3.519, 10.952], [5.224, 0.85, 6.919], [3.758, 9.966, 8.604], [1.748, 5.585, 9.307], [3.876, 5.495, 10.61], [0.204, 5.249, 5.11], [0.657, 6.54, 7.348], [3.572, 0.384, 9.984], [5.748, 2.313, 6.398], [5.942, 1.692, 12.27], [3.727, 6.176, 19.271], [6.179, 2.35, 20.127], [7.884, 2.483, 23.885], [8.918, 2.685, 19.503], [7.389, 5.986, 18.59], [4.706, 4.319, 19.61], [4.851, 7.75, 19.779], [3.074, 9.516, 14.428], [8.254, 9.211, 16.386], [2.634, 5.987, 23.878], [10.209, 7.672, 19.723], [10.326, 2.486, 23.828], [0.824, 0.848, 18.218], [7.886, 5.981, 23.88], [2.627, 9.486, 23.882], [10.279, 7.738, 21.871], [9.03, 7.735, 23.457], [8.854, 5.575, 14.268], [6.443, 9.482, 22.357], [0.874, 4.126, 18.221], [9.031, 0.732, 23.46], [0.884, 5.991, 20.27], [7.557, 4.229, 22.068], [8.831, 7.544, 18.112], [0.904, 9.558, 20.17], [3.778, 0.734, 23.458], [5.03, 0.733, 21.873], [7.559, 0.73, 22.071], [2.249, 2.536, 18.605], [5.03, 7.732, 21.871], [3.778, 7.736, 23.454], [3.78, 4.235, 23.459], [10.014, 0.765, 19.736], [6.18, 9.521, 20.192], [2.119, 7.177, 15.396], [1.194, 5.988, 22.351], [8.916, 7.065, 16.011], [6.317, 4.212, 18.352], [6.444, 5.982, 22.356], [7.558, 7.734, 22.069], [5.03, 4.233, 21.874], [10.281, 0.734, 21.872], [8.335, 5.234, 16.949], [10.326, 5.987, 23.825], [9.307, 3.972, 15.584], [8.92, 9.465, 19.833], [0.911, 2.459, 20.256], [2.308, 7.738, 22.063], [2.309, 0.737, 22.066], [3.644, 9.359, 19.754], [6.443, 2.48, 22.358], [7.326, 2.356, 18.271], [1.191, 9.487, 22.352], [8.784, 0.695, 17.97], [4.82, 0.731, 19.717], [10.322, 9.487, 23.827], [1.194, 2.486, 22.354], [2.632, 2.486, 23.883], [8.879, 5.796, 19.88], [10.496, 2.351, 15.93], [6.106, 5.974, 20.263], [3.641, 2.579, 20.067], [5.068, 9.482, 23.825], [9.031, 4.231, 23.455], [5.074, 2.482, 23.831], [5.076, 5.986, 23.831], [7.879, 9.483, 23.89], [2.308, 4.236, 22.068], [7.757, 2.697, 16.289], [10.234, 4.277, 19.821], [10.28, 4.232, 21.869], [2.125, 9.639, 18.359], [6.114, 10.489, 14.308], [10.001, 0.495, 16.214], [1.085, 7.759, 18.292], [0.648, 6.382, 13.946], [2.175, 7.236, 11.925], [6.256, 7.699, 18.284], [7.521, 9.426, 18.374], [7.079, 7.312, 15.109], [9.904, 8.018, 14.608], [7.025, 2.096, 14.207], [3.366, 0.862, 18.221], [0.656, 3.96, 12.9], [4.109, 0.395, 13.215], [2.93, 2.3, 13.232], [6.347, 4.24, 14.092], [8.925, 2.984, 13.596], [2.866, 5.057, 13.057], [4.929, 6.698, 12.732], [2.074, 5.925, 17.476], [7.684, 9.31, 14.381], [6.768, 5.984, 13.568], [6.215, 0.64, 18.162]]}, "structure_after_r2SCAN": {"cell_angstrom": [10.5, 10.5, 29.0], "elements": "Si Si O O O O Si Si O Si Si Si O O Si O O O O O Si Si Si O Si Si O O Si Si O Si O O O O O Si Si O O O O O O O O O O O Si O Si O O O Si O O O Si O O O O O O O O Si Si O O O O O Hf Hf Hf O O O Hf O O O O O Hf O Hf O Hf O O O O Hf O O Hf O Hf Hf Hf O O Hf Hf O Hf O O O O O Hf O O O O O Hf Hf Hf O Hf O Hf O O O O O O Hf O O O O O Hf O Hf O Zr O Eu O O Zr O O Eu O O Eu O O O O O Eu Zr Zr O", "tags": "1110111010001000001010101001111100010000111001100100101001011110011001011121111112121222212121211222122211121122221211122121211222111122222211211111111111111111111111", "positions_angstrom": [[9.803, 3.034, 12.298], [8.27, 0.897, 9.083], [1.402, 8.109, 9.416], [2.651, 1.291, 7.106], [8.681, 0.383, 14.359], [9.64, 0.374, 9.784], [5.944, 2.199, 10.681], [8.625, 1.405, 5.996], [7.711, 5.859, 11.391], [2.862, 2.906, 7.036], [1.826, 6.92, 8.389], [10.411, 3.842, 5.947], [7.708, 8.092, 12.552], [6.499, 3.457, 7.27], [7.624, 4.631, 7.314], [4.256, 3.054, 6.115], [7.015, 5.874, 6.49], [8.949, 10.359, 5.574], [0.965, 9.647, 16.152], [7.37, 8.236, 5.448], [0.48, 0.532, 10.721], [3.783, 0.12, 7.143], [2.796, 4.492, 9.793], [3.461, 9.398, 6.112], [8.369, 7.382, 11.296], [7.291, 8.768, 8.654], [8.755, 1.414, 7.64], [-0.091, 5.53, 15.868], [0.996, 8.069, 10.99], [7.705, 4.484, 10.435], [0.707, 9.586, 11.469], [2.242, 8.625, 15.676], [2.096, 7.242, 5.243], [6.136, 8.044, 7.764], [7.091, 1.838, 5.51], [2.881, 8.339, 17.192], [9.135, 4.276, 6.859], [0.604, 6.722, 5.73], [6.324, 7.329, 6.301], [3.176, 3.6, 8.495], [0.021, 1.659, 11.8], [1.897, 0.861, 9.978], [7.422, 1.949, 9.954], [7.843, 4.937, 8.878], [9.776, 2.42, 5.365], [7.756, 8.006, 9.966], [3.752, 9.997, 11.268], [1.421, 3.504, 6.53], [3.222, 7.095, 7.566], [9.044, 3.74, 11.028], [3.409, 7.758, 6.088], [8.639, 8.682, 7.695], [3.501, 6.198, 12.034], [4.869, 7.239, 5.579], [4.606, 1.652, 9.885], [10.0, 7.893, 5.465], [8.78, 8.806, 6.047], [6.233, 3.84, 10.745], [7.026, 10.352, 8.902], [10.037, 7.28, 11.322], [2.19, 3.57, 12.556], [2.96, 3.908, 17.788], [2.22, 3.501, 10.92], [5.224, 0.85, 6.919], [3.758, 9.966, 8.604], [1.725, 5.584, 9.3], [3.846, 5.479, 10.59], [0.204, 5.249, 5.11], [0.657, 6.54, 7.348], [3.508, 0.369, 9.972], [5.748, 2.313, 6.398], [5.848, 1.604, 12.153], [3.217, 6.058, 19.193], [5.613, 2.322, 19.911], [7.311, 2.408, 23.647], [8.372, 2.615, 19.365], [6.836, 5.92, 18.352], [4.218, 4.189, 19.422], [4.309, 7.687, 19.528], [3.049, 9.398, 14.562], [8.134, 9.207, 16.282], [2.061, 5.912, 23.641], [9.598, 7.581, 19.535], [9.753, 2.41, 23.59], [0.299, 0.708, 18.069], [7.313, 5.906, 23.642], [2.054, 9.411, 23.645], [9.707, 7.663, 21.634], [8.458, 7.659, 23.22], [8.65, 5.506, 14.194], [5.871, 9.407, 22.12], [0.321, 4.001, 17.996], [8.458, 0.656, 23.222], [0.341, 5.921, 20.006], [6.984, 4.154, 21.831], [8.197, 7.504, 17.996], [0.354, 9.452, 19.985], [3.205, 0.658, 23.22], [4.457, 0.657, 21.636], [6.986, 0.655, 21.834], [1.72, 2.441, 18.396], [4.458, 7.656, 21.633], [3.205, 7.66, 23.217], [3.207, 4.159, 23.222], [9.456, 0.71, 19.55], [5.647, 9.444, 19.954], [1.875, 7.094, 15.265], [0.621, 5.912, 22.114], [8.749, 7.01, 15.99], [5.813, 4.135, 18.11], [5.871, 5.906, 22.119], [6.985, 7.659, 21.832], [4.457, 4.158, 21.637], [9.708, 0.658, 21.634], [8.028, 5.193, 16.848], [9.754, 5.911, 23.587], [9.082, 3.93, 15.575], [8.378, 9.408, 19.659], [0.371, 2.384, 20.027], [1.735, 7.663, 21.826], [1.736, 0.662, 21.829], [3.109, 9.318, 19.655], [5.87, 2.404, 22.12], [6.832, 2.29, 18.098], [0.618, 9.412, 22.115], [8.26, 0.656, 17.826], [4.278, 0.653, 19.5], [9.749, 9.412, 23.59], [0.622, 2.411, 22.117], [2.06, 2.411, 23.646], [8.331, 5.704, 19.652], [10.229, 2.273, 15.868], [5.597, 5.911, 20.024], [3.097, 2.466, 19.858], [4.496, 9.407, 23.588], [8.458, 4.156, 23.218], [4.502, 2.407, 23.594], [4.504, 5.911, 23.593], [7.306, 9.408, 23.653], [1.736, 4.161, 21.831], [7.503, 2.694, 16.215], [9.688, 4.206, 19.597], [9.708, 4.157, 21.632], [1.592, 9.528, 18.287], [5.971, 10.414, 14.284], [9.713, 0.397, 16.116], [0.369, 7.743, 18.024], [0.414, 6.345, 13.788], [2.12, 7.236, 11.869], [5.697, 7.633, 18.043], [7.019, 9.371, 18.18], [6.913, 7.264, 15.072], [9.639, 7.989, 14.52], [6.862, 2.039, 14.114], [2.816, 0.743, 18.031], [0.571, 3.942, 12.862], [3.957, 0.321, 13.25], [2.818, 2.297, 13.236], [6.124, 4.205, 14.011], [8.823, 2.96, 13.565], [2.782, 5.052, 12.985], [4.84, 6.729, 12.699], [1.671, 5.897, 17.423], [7.551, 9.221, 14.291], [6.635, 5.934, 13.526], [5.689, 0.604, 17.959]]}, "run_times": ["melt and quench of 2 cells with the learned potential PET-MAD, 64 runs (166 atoms): 3,130 to 5,239 s each on 4 vCPUs (AMD EPYC, Intel Xeon).", "r²SCAN relaxation in VASP, 128 runs (166 atoms): 823 to 12,157 s each on 16 vCPUs (AMD EPYC, Intel Xeon).", "HSE06 single point in VASP, 4 runs (166 atoms): 1,653 to 2,322 s each on 16 vCPUs (AMD EPYC, Intel Xeon)."]}